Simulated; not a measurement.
{"formula": "Y2Ti2O7", "space_group": "Fd-3m", "property": "the elastic constants, and the bulk, shear and Young's moduli", "method": {"name": "small strains, starting from the crystal as relaxed in r²SCAN", "program": "VASP 6.6.1", "run_in": "r²SCAN", "as_run": ["VASP strained the relaxed crystal, in r²SCAN."], "in_general": "The cell is strained slightly along each independent direction, its atoms are relaxed, and the elastic constants are read from the stresses, in the ground state's own method and magnetic order. The moduli are Hill's means for a dense polycrystal at 0 K. They say how a perfect crystal gives at first, and nothing of when it yields or breaks. Our DFT code, VASP or ABINIT gives the forces and stresses, and our own scripts fit the constants to them. Outside our DFT code they also relax the atoms, and they correct VASP's stress for its cutoff."}, "notes": ["VASP strained the relaxed crystal, in r²SCAN."], "structure": {"origin_choice": 2, "cell": {"a": 10.095}, "sites": [["Y", "16c", 0, 0, 0], ["Ti", "16d", 0.5, 0.5, 0.5], ["O", "8a", 0.125, 0.125, 0.125], ["O", "48f", 0.4205, 0.125, 0.125]], "relaxed_in": "r²SCAN", "starting_structure": "a measured one from the Crystallography Open Database"}, "values": {"bulk_modulus_in_GPa": 203, "shear_modulus_in_GPa": 110, "Young's_modulus_in_GPa": 280}, "notes_on_the_results": {"notes": ["Elastic constants in GPa (atoms relaxed under strains of about 1%): C₁₁ = 362, C₁₂ = 124, C₄₄ = 105.", "A polycrystal, by Hill's mean: bulk modulus 203 GPa, shear modulus 110 GPa, Young's modulus 280 GPa, Poisson's ratio 0.27."]}, "run_times": {"this_calculation": ["The learned potential PET-OMat, finite-difference Hessian to precondition DFT's relaxation, 2 runs (22 atoms): 10 to 12 s each on 4 vCPUs (AMD EPYC).", "VASP, r²SCAN relaxation in a fixed cell for the elastic constants, 2 runs (22 atoms, 4×4×4 k-mesh, 3 steps): 8.1 to 8.2 min each on 16 vCPUs (AMD EPYC).", "Together these used 4.4 vCPU-hours."]}}